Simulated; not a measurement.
{"formula": "V2AlC", "space_group": "R-3m", "property": "magnetic moments under pressure", "method": {"name": "r²SCAN, from cells of slightly less and more volume with the shape and atoms relaxed, at 0 K", "program": "dft", "known_error": "In our tests of r²SCAN on three strongly magnetic metals, the net moment's fall with pressure was within 12% of the measured one in two of them, but three times too small in YFe₂, and in 29 crystals whose d ln m/d ln V was 1 or more, another meta-GGA found no magnetic order in half, and typically differed by a factor of two in the rest."}, "caution": "Some of these results are doubtful; see the notes after them.", "values": {"log_moment_slope_with_log_volume": 2.91, "hydrostatic_bulk_modulus_GPa": 174}, "measured": ["Measured on V2AlC (P63/mmc): bulk modulus 201 GPa (powder, synchrotron X-ray diffraction in diamond-anvil cell).", "Measured on V2AlC (MAX 211): bulk modulus 201 GPa (anvil cell compression)."], "structure": {"cell": {"a": 2.889, "c": 20.07}, "sites": [["V", "6c", 0, 0, 0.2223], ["Al", "3a", 0, 0, 0], ["C", "3b", 0, 0, 0.5]], "relaxed_in": "r²SCAN", "starting_structure": "a calculated one from the Alexandria database"}, "ground_state": {"method": "r²SCAN", "program": "dft", "energy_above_hull_meV_per_atom": 95, "magnetic_order": "antiferromagnetic", "kind_of_order_is_decided_in_this_method": false}, "notes_on_the_results": {"notes": ["With 2% less and more volume (steps of 0.02 in ln V), and the shape and atoms relaxed, in the same magnetic order, the pressure changes by +3.65 and −3.32 GPa, which is a bulk modulus of 174 GPa. Each 1% of volume changes a by 0.34% and c by 0.31%.", "The integral of the spin density's size, which is 0.29 μB per atom, changes by −5.68% when squeezed and by +5.94% when stretched, so d ln m/d ln V is 2.91.", "Its elastic constants didn't settle whether the structure is mechanically stable, and these results are for it with its symmetry kept.", "The remaining notes are on the crystal's structure and ground state.", "The crystal lies 95 meV per atom above another structure of this formula, one from the Materials Project in space group P6_3/mmc.", "The magnetic order is undecided, since the lowest states are too close to rank with confidence. DFT often gives a metal weak moments that the real one lacks, so this one's may not be real."]}, "run_times": {"this_property": ["r²SCAN relaxation in a fixed cell, 5 runs (8 atoms, 1,323 k-points, spin-polarised): from 11 s (1 step) to 18 s (3 steps) on 16 vCPUs (AMD EPYC), summing to 78 s."]}}